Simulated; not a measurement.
{"formula": "Ru3Pt5", "space_group": "P4/mmm", "property": "Mössbauer parameters", "of": {"nucleus": "99Ru"}, "method": {"name": "r²SCAN", "program": "dft", "known_error": "In our tests its isomer shifts missed 11 measured ones by 0.06 mm/s on average, of a range of 1.9."}, "notes": ["The parameters are for atoms at rest. Velocities are for the γ ray of 89.4 keV. The coupling is eQVzz, for the excited level's tabulated quadrupole moment Q of +231 mb (Stone, IAEA, INDC(NDS)-0833, 2021). A site's number counts its element's sites in the structure's order.", "The hyperfine field rests on the calculated magnetic order, leaves out its orbital and dipolar parts, which can be as large, and isn't given as a value. In our tests on two oxides, with parallel spins, it was 0.9 and 2.9 times the measured one.", "The isomer shift is against Ru metal, from the density at the nucleus by a straight line that is fitted to the measured shifts of 11 sites. Four of those are complex ions, which we calculated in salts of our own choice. We haven't compared this nucleus's calculated couplings with measured ones.", "Spin–orbit coupling is left out, which can move the gradients at and beside Pt. In our tests it moved some heavy elements' by next to nothing, and Bi's in Bi₂Se₃ by over half.", "The gradients are those of the magnetic state, whose order, uneven filling of the orbitals or slight distortion can give a site a gradient or an asymmetry that the structure's symmetry forbids.", "The remaining notes are on the crystal's structure and ground state.", "The magnetic orders were compared without spin–orbit coupling, which is strong on Ru, and can change which is lowest."], "caution": "The crystal's structure or ground state is in some doubt; see the notes after the results.", "structure": {"cell": {"a": 2.729, "c": 15.704}, "sites": [["Ru", "1a", 0, 0, 0], ["Ru", "2h", 0.5, 0.5, 0.376], ["Pt", "1b", 0, 0, 0.5], ["Pt", "2g", 0, 0, 0.2555], ["Pt", "2h", 0.5, 0.5, 0.1204]], "relaxed_in": "r²SCAN", "starting_structure": "a calculated one from the Alexandria database"}, "values": {"sites": {"Ru1": {"isomer_shift_mm_per_s": -0.26, "quadrupole_coupling_mm_per_s": -0.07, "Vzz_1e21_V_per_m2": -0.88, "asymmetry": 0, "Vzz_axis": "along c", "contact_hyperfine_field_T": null}, "Ru2": {"isomer_shift_mm_per_s": -0.28, "quadrupole_coupling_mm_per_s": -0.09, "Vzz_1e21_V_per_m2": -1.18, "asymmetry": 0, "Vzz_axis": "along c", "contact_hyperfine_field_T": null}}, "mean_isomer_shift_mm_per_s": -0.27}, "ground_state": {"method": "r²SCAN", "program": "dft", "energy_above_hull_meV_per_atom": 51, "magnetic_order": "ferrimagnetic", "kind_of_order_is_decided_in_this_method": false}, "notes_on_the_results": {"notes": ["At Ru1 the calculation gives a contact hyperfine field of +7.5 T, counted as positive along the crystal's net spin moment.", "At Ru2 the calculation gives a contact hyperfine field of −13.1 T, counted as positive along the crystal's net spin moment.", "By Löwdin's projections, Ru1's d orbitals hold 7.19 electrons, and dxy + dx²−y² − (dxz + dyz)/2 − dz² is +0.01, with z along the axis of Vzz; Ru2's d orbitals hold 7.21 electrons, and dxy + dx²−y² − (dxz + dyz)/2 − dz² is −0.01, with z along the axis of Vzz. These counts move charge from anions to cations, so they compare only between sites with like neighbours, and to about 0.03 electron. A positive imbalance makes Vzz more positive, but uneven p orbitals, which aren't counted, often outweigh it.", "The remaining notes are on the crystal's structure and ground state.", "The magnetic order is undecided, since the lowest states are too close to rank with confidence. DFT often gives a metal weak moments that the real one lacks, so this one's may not be real."]}, "run_times": {"this_property": ["r²SCAN single point with electric field gradients, 2 runs (8 atoms, spin-polarised): 36 s (1,734 k-points) and 95 s (3,528 k-points) on 16 vCPUs.", "r²SCAN single point (8 atoms, 784 k-points, spin-polarised): 2.6 min on 4 vCPUs (Intel Xeon).", "Together these used 46 vCPU-minutes."]}}